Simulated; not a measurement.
{"formula": "Ca2SnO4", "space_group": "Pbam", "property": "orbital make-up of the electronic states", "method": {"name": "r²SCAN, with Löwdin's projections of the states", "program": "our DFT code", "known_error": "In our tests on 61 crystals, our DFT code and VASP agreed within 0.05 eV on a centre and 1 point on a share nine times in ten, but another choice of orbitals often changes a share by 10 to 60% of itself, and typically moves a centre by 0.1 eV, or by 0.3 for an early metal's d and 0.7 for a metal's p."}, "notes": ["Our DFT code projects the states on free atoms' orbitals, made orthogonal by Löwdin's method, and our own script averages over energy, so counts and shares are approximate.", "A shell's centre is the mean energy of the middle 80% of its filled states, over all its element's atoms, and its marks are the means around their 10% and 90% points. Its count includes its share of the bonds, so a formally empty shell has one too.", "What a shell has below the lowest energy that is counted, as in the 2s bands of N, O and F, is left out, so its count can be short.", "Energies are from the valence-band top, and states are counted down to −12 eV, or −17 for Sn 5s. A shell may have gaps between its marks, so its centre is a mean and needn't be a level. Weight in a distant band can pull a mark far out, and the centre too.", "The shares of the highest filled and the lowest empty state are means over any states that are degenerate with them. Those within 0.3 eV can differ, since a flatter band nearby can outweigh that state.", "The empty d shell of Ca is projected on for the shares, and not for the counts.", "The d shell of Ca is wide enough to take in part of the neighbours' states, so its weight in the filled states can be too high.", "These states are calculated without spin–orbit coupling, which would split Sn 5p.", "The remaining notes are on the crystal's structure and ground state.", "The gap in r²SCAN is typically 20 to 30% too narrow, by our tests."], "caution": "Some of these results are doubtful; see the notes after them.", "values": {"filled_shells": {"Sn 5s": {"electrons_per_atom": 0.7, "centre_eV": -5.39, "lower_mark_eV": -8.7, "upper_mark_eV": -4.8}, "Sn 5p": {"electrons_per_atom": 0.9, "centre_eV": -2.94, "lower_mark_eV": -3.6, "upper_mark_eV": -1.9}, "O 2p": {"electrons_per_atom": 5.2, "centre_eV": -1.32, "lower_mark_eV": -3.6, "upper_mark_eV": -0.3}}, "shares_within_0.3_eV_of_the_valence_band_top_percent": {"O 2p": 94, "Ca 3d": 3, "the rest": 2}, "shares_within_0.3_eV_of_the_conduction_band_bottom_percent": {"Sn 5s": 21, "O 2p": 14, "Ca 3d": 12, "the rest": 51}, "shares_of_the_highest_filled_state_percent": {"O 2p": 96, "Ca 3d": 3, "the rest": 1}, "shares_of_the_lowest_empty_state_percent": {"Sn 5s": 21, "Ca 3d": 12, "O 2p": 12, "the rest": 55}}, "structure": {"cell": {"a": 5.745, "b": 9.714, "c": 3.266}, "sites": [["Ca", "4g", 0.0703, 0.3183, 0], ["Sn", "2b", 0, 0, 0.5], ["O", "4g", 0.2274, 0.0484, 0], ["O", "4h", 0.1356, 0.8072, 0.5]], "relaxed_in": "r²SCAN", "starting_structure": "a measured one from the Crystallography Open Database"}, "ground_state": {"method": "r²SCAN", "program": "our DFT code", "energy_above_hull_meV_per_atom": 0, "magnetic_order": "none"}, "notes_on_the_results": {"notes": ["The rest of the states lies in shells that aren't named, such as most elements' outer s, or in no orbital, as between the atoms. At the conduction-band bottom it is so large that the named shells are a poor description. Most metals' empty p shells aren't projected on, so their neighbours' counts and shares take in part of that weight."]}, "run_times": {"this_property": ["Our DFT code, r²SCAN single point with density of states, 2 runs (14 atoms, 120 k-points, 1,020-point k-mesh for the density of states): 13 to 25 s each on 16 vCPUs (AMD EPYC).", "Of these, the runs added for the analysis of the shells used 6.7 vCPU-minutes.", "Of these, the runs added for the analysis of the band edges used 3.5 vCPU-minutes."]}}